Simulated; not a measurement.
{"formula": "CdO", "space_group": "Pm-3m", "property": "vacancy", "of": {"defect": "O vacancy", "charge": 0}, "method": {"name": "r²SCAN supercell, relaxed in a fixed cell", "program": "dft", "known_error": "In 25 pure metals the vacancy's energy was 0.3 eV from the measured one on average and up to 1.1 eV off, and O's in twelve oxides 0.8 eV and up to 1.9; no alloy or metallic compound was checked, and of magnetic compounds only two oxides, whose O vacancies were 0.3 and 0.9 eV too high."}, "caution": "Some of these results are doubtful; see the notes after them.", "values": {"formation_energy_with_its_atom_put_in_its_element_eV": null, "element_as": null, "change_of_net_moment_muB": null}, "structure": {"cell": {"a": 2.889}, "sites": [["Cd", "1a", 0, 0, 0], ["O", "1b", 0.5, 0.5, 0.5]], "relaxed_in": "r²SCAN", "starting_structure": "a calculated one from the Materials Cloud three-dimensional crystals database, as copied in the data set Massive Atomic Diversity"}, "ground_state": {"method": "r²SCAN", "program": "dft", "energy_above_hull_meV_per_atom": 424, "magnetic_order": "none"}, "notes_on_the_results": {"notes": ["Another defect let the crystal relax to a form that is 137 meV per atom lower, so the crystal is unstable at 0 K, and these numbers are for the undistorted form.", "Its energy isn't settled. It seems to shift the Fermi level of so small a supercell, which can make its energy far too high. In a supercell of 64 atoms that repeats every 10.0 Å, the calculation gave 0.57 eV for the vacancy, against O₂ molecules. A lone vacancy's energy in this crystal may be very different, so nothing here counts as a value. A learned potential (PET-OMat) finds the crystal itself ready to distort, which may be its own error, so DFT started from the undistorted crystal. Other minima weren't looked for, and one may be lower.", "The remaining notes are on the crystal's structure and ground state.", "The crystal lies 424 meV per atom above another structure of this formula, a measured one (COD 9006671) in space group Fm-3m."]}, "run_times": {"this_property": ["The learned potential PET-OMat, relaxations of a supercell with a vacancy (63 atoms, 1 defect position): 24 s on 16 vCPUs (AMD EPYC).", "r²SCAN relaxation in a fixed cell, 2 runs (3×3×3 k-mesh): 34 s (64 atoms, 4 steps) and 54 s (63 atoms, 6 steps) on 4 vCPUs.", "r²SCAN single point, 3 runs: from 6 s (2 atoms, 864 k-points) to 84 s (63 atoms, 6×6×6 k-mesh) on 4 vCPUs (Intel Xeon), summing to 98 s.", "Together these used 19 vCPU-minutes.", "Its runs, timed or not, include those on the perfect crystal, but not any shared ones behind its element's energy."]}}